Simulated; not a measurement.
{"formula": "C4H14Na2O9S4", "space_group": "Pc", "property": "point defect", "of": {"defect": "H vacancy", "site_is_one_of": [["H", "2a", 0.1666, 0.0958, 0.423], ["H", "2a", 0.1986, 0.0288, 0.7977], ["H", "2a", 0.2842, 0.2978, 0.2698], ["H", "2a", 0.2988, 0.4725, 0.9675], ["H", "2a", 0.3899, 0.3715, 0.8086], ["H", "2a", 0.4302, 0.3583, 0.2588], ["H", "2a", 0.5759, 0.4779, 0.7419], ["H", "2a", 0.644, 0.3924, 0.5825], ["H", "2a", 0.6354, 0.1191, 0.4075], ["H", "2a", 0.6497, 0.3116, 0.1391], ["H", "2a", 0.7312, 0.0359, 0.2295], ["H", "2a", 0.7359, 0.2204, 0.959], ["H", "2a", 0.8304, 0.5265, 0.9382], ["H", "2a", 0.8595, 0.4015, 0.8101]]}, "method": {"name": "r²SCAN+rVV10 supercell at one k-point, searched from several starting structures in PBEsol, corrected for its size, and set against HSE06's band edges", "program": "VASP 6.6.1, with our DFT code for the band edges and the permittivity, and pydefect 0.10.1 for the correction"}, "notes": ["The remaining notes are on the crystal's structure and ground state.", "The gap in r²SCAN+rVV10 is typically 20 to 30% too narrow, by our tests."], "caution": "Some of these results are doubtful; see the notes after them.", "structure": {"cell": {"a": 11.183, "b": 10.583, "c": 5.689, "beta": 95.68}, "sites": [["Na", "2a", 0, 0.0927, 0], ["Na", "2a", 0.0301, 0.4079, 0.2372], ["H", "2a", 0.1666, 0.0958, 0.423], ["H", "2a", 0.1986, 0.0288, 0.7977], ["H", "2a", 0.2842, 0.2978, 0.2698], ["H", "2a", 0.2988, 0.4725, 0.9675], ["H", "2a", 0.3899, 0.3715, 0.8086], ["H", "2a", 0.4302, 0.3583, 0.2588], ["H", "2a", 0.5759, 0.4779, 0.7419], ["H", "2a", 0.644, 0.3924, 0.5825], ["H", "2a", 0.6354, 0.1191, 0.4075], ["H", "2a", 0.6497, 0.3116, 0.1391], ["H", "2a", 0.7312, 0.0359, 0.2295], ["H", "2a", 0.7359, 0.2204, 0.959], ["H", "2a", 0.8304, 0.5265, 0.9382], ["H", "2a", 0.8595, 0.4015, 0.8101], ["C", "2a", 0.3199, 0.3743, 0.9297], ["C", "2a", 0.3581, 0.3058, 0.1586], ["C", "2a", 0.667, 0.2153, 0.0823], ["C", "2a", 0.7058, 0.1292, 0.2885], ["O", "2a", 0.104, 0.2812, 0.9448], ["O", "2a", 0.1416, 0.4136, 0.6092], ["O", "2a", 0.135, 0.0323, 0.3095], ["O", "2a", 0.2246, 0.2009, 0.6423], ["O", "2a", 0.5863, 0.4612, 0.5771], ["O", "2a", 0.7923, 0.3056, 0.5726], ["O", "2a", 0.8766, 0.0937, 0.6319], ["O", "2a", 0.8917, 0.463, 0.9264], ["O", "2a", 0.9231, 0.2195, 0.2937], ["S", "2a", 0.1875, 0.3119, 0.77], ["S", "2a", 0.4076, 0.1425, 0.1304], ["S", "2a", 0.5351, 0.1565, 0.901], ["S", "2a", 0.8346, 0.1906, 0.4586]], "relaxed_in": "r²SCAN+rVV10", "starting_structure": "a measured one from the Crystallography Open Database"}, "values": {"stable_charges": null, "transition_levels": null, "formation_energy_with_fermi_level_at_valence_band_top_eV": null, "formation_energy_with_fermi_level_in_mid_gap_eV": null}, "ground_state": {"method": "r²SCAN+rVV10", "program": "our DFT code", "energy_above_hull_meV_per_atom": 80, "magnetic_order": "none"}, "notes_on_the_results": {"notes": ["Charges from +3 to −1 were calculated, in a supercell of 132 atoms whose images lie 11.4 Å apart. There, at one mean-value k-point, away from Γ, VASP relaxed eleven defect structures with PBEsol, and then, with r²SCAN+rVV10, the best at each charge that the defect held. A relaxation stops, often at its first step in the second functional, once it is predicted to gain under 4 meV more in the first or 8 meV in the second, and that gain is counted. One that runs out of steps may have up to 50 meV left. The size correction (after Kumagai and Oba) uses a static permittivity of 3.8 to 4.5 by axis. Of the 14 sites that H has, only three were calculated.", "The band edges are HSE06's, by our DFT code, 5.4 eV apart. Aligned by the mean electrostatic potential, HSE06's valence-band top lies 0.51 eV below r²SCAN+rVV10's, and its conduction-band bottom 0.46 eV above r²SCAN+rVV10's, whose gap is 4.38 eV with the supercell's settings. Unless it is said below, a deep level stays put while those edges move, so its depth changes by that edge's shift.", "The defect's levels aren't settled, since at a charge of +2 and 0 a run didn't finish or didn't settle.", "The study goes on without counting those runs of the defect, so none of the numbers below is settled. That leaves no calculated state at a charge of +2, though one there may be stable. It may lie far lower, so any formation energy below may be far too high, and any charge beyond those that were calculated is a guess. As the Fermi level rises through the gap, the defect's charge goes from +1 to 0, then −1. (+1/0) lies 1.03 eV above the valence-band top and 4.32 eV below the conduction-band bottom. (0/−1) lies 3.19 eV above the valence-band top and 2.16 eV below the conduction-band bottom.", "At a charge of +1, its nearest C (at first 1.09 Å away) moves about 0.25 Å outwards. At a charge of 0, with one unpaired electron and 64% of the atoms' spin on one C, its nearest C (at first 1.09 Å away) moves about 0.2 Å outwards. At a charge of −1, one H atom nearby moves 1.4 Å, into the empty site (so that the vacancy is then on that atom's site), and then has 1 C at 1.09 Å, while one other H atom moves 0.8 Å.", "Formation energy, not settled: 1.30 eV with the Fermi level in mid-gap (0.26 eV at the valence-band top and −0.86 eV at the conduction-band bottom), with a chemical potential, counted from the element at 0 K, of −0.41 eV for H, in equilibrium with solid H₂O from the Materials Project, solid Na₂SO₄ from the Materials Project and solid Na₂S·9H₂O. By these energies the crystal can't form from H₂ and O₂ at 1000 K and 1 bar (−0.71 eV for H and −1.10 eV for O), so, of the growths that its competing phases allow, the one that needs the least of those gases is taken, whether or not it is the best. Where the energy is below zero, the defect would form until it had moved the Fermi level. These energies put the crystal 80 meV per atom above its competing phases of other formulas, so it is taken as level with them, which narrows the chemical potentials' range or fixes them.", "At a charge of −1 the defect can capture a hole from the valence-band top, which frees 3.19 eV. Its luminescence isn't settled, since its levels aren't, so these numbers are only for information. The atoms then move, by 5.4 amu^½ Å in mass-weighted distance, and give 1.39 eV to phonons, so the emission peaks at 1.81 eV. Of that relaxation, 0.28 eV is the correction for the cell's size, mostly for the ions' polarisation beyond it. The motion and its forces are only those within the cell. By the forces that set off that motion, the phonons' mean energy is 58 meV, and so the Huang–Rhys factor is 24. That makes the band 0.67 eV wide at half its height in the cold, and 0.74 eV at 300 K. The two states' parabolas cross 0.59 eV up, which is the classical barrier to capture without light. Any error in HSE06's gap passes into these energies.", "At a charge of +2 and 0 at least one starting structure didn't settle, or rearranged the whole cell, and is left out. It didn't settle on every site, so a lower one may have been missed.", "At a charge of −1 the vacancy has moved from the site that is named to a neighbouring one, which may be of another kind. Only the nearest neighbours are listed, so longer bonds may be left out."], "on_the_method": {"known_error": "This sort of defect wasn't checked systematically, but donors' levels deeper than 0.1 eV were 0.4 eV from measured ones on average, and anion vacancies' 0.6 eV; formation energies were 0.5 eV off for Schottky and Frenkel pairs, nearly all in halides, and a like calculation of neutral oxygen vacancies was 0.8 eV off."}}, "run_times": {"this_property": ["Our DFT code, r²SCAN single point, 2 runs (66 atoms): 14 s (16 k-points) and 45 s (72 k-points) on 16 vCPUs (AMD EPYC).", "Our DFT code, r²SCAN single point with band energies, 4 runs (66 atoms): from 21 s (16 k-points, bands at 10 k-points) to 49 s (16 k-points, bands at 69 k-points) on 16 vCPUs (AMD EPYC), summing to 2.1 min.", "Our DFT code, HSE06 single point with band energies (66 atoms, 8 k-points, bands at 3 k-points): 3.1 min on 32 vCPUs (AMD EPYC).", "Our DFT code, r²SCAN DFPT Γ-point phonons, permittivity and Born charges with their ground state (66 atoms, 16 k-points, further k-points of its own for the field's response): 4.5 min on 16 vCPUs (AMD EPYC).", "pydefect, finite-size charge corrections, 8 runs: 2 to 3 s each on 4 vCPUs, summing to 18 s.", "Its runs, timed or not, include those on the perfect crystal, and any on an element, but not those behind its hull of competing phases."]}}